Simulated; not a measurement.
{"formula": "NbPt7", "space_group": "C2/m", "property": "electric field gradients and quadrupole couplings", "method": {"name": "r²SCAN", "program": "dft", "known_error": "These runs use's own PAW data, which differ from the ground state's."}, "notes": ["The gradients are for atoms at rest. Vzz is the tensor's principal value of largest size. A coupling is the size of eQVzz/h, for the isotope's tabulated quadrupole moment Q (Stone, IAEA, INDC(NDS)-0833, 2021). A site's number counts its element's sites in the structure's order.", "Spin–orbit coupling is left out, which can move the gradients at and beside Pt. In our tests it moved some heavy elements' by next to nothing, and Bi's in Bi₂Se₃ by over half."], "caution": "Some of these results are doubtful; see the notes after them.", "structure": {"cell": {"a": 8.905, "b": 3.916, "c": 7.956, "beta": 116.86}, "sites": [["Nb", "2a", 0, 0, 0], ["Pt", "2c", 0, 0, 0.5], ["Pt", "4i", 0.2502, 0, 0.8758], ["Pt", "4i", 0.2532, 0, 0.374], ["Pt", "4i", 0.4974, 0, 0.7581]], "relaxed_in": "r²SCAN", "starting_structure": "a calculated one from the Alexandria database"}, "values": {"sites": {"Nb": {"Vzz_1e21_V_per_m2": 2.02, "asymmetry": 0.66, "isotope": "93Nb", "quadrupole_coupling_size_MHz": 15.6, "highest_NQR_line_MHz": 2.51}, "Pt1": {"Vzz_1e21_V_per_m2": 4.33, "asymmetry": 0.72, "Vzz_axis": "at 45° to its shortest bond (to Pt)"}, "Pt2": {"Vzz_1e21_V_per_m2": -3.5, "asymmetry": 0.14, "Vzz_axis": "at 41° to its shortest bond (to Pt)"}, "Pt3": {"Vzz_1e21_V_per_m2": 3.11, "asymmetry": 0.54, "Vzz_axis": "along its bonds to Nb and Pt"}, "Pt4": {"Vzz_1e21_V_per_m2": -5.93, "asymmetry": 0.02, "Vzz_axis": "at 85° to its shortest bond (to Nb)"}}}, "ground_state": {"method": "r²SCAN", "program": "dft", "energy_above_hull_meV_per_atom": 32, "magnetic_order": "none"}, "notes_on_the_results": {"notes": ["By Löwdin's projections in the DFT code, Pt1's d orbitals hold 8.99 electrons, and dxy + dx²−y² − (dxz + dyz)/2 − dz² is +0.12, with z along the axis of Vzz; Pt2's d orbitals hold 8.92 electrons, and dxy + dx²−y² − (dxz + dyz)/2 − dz² is 0.00, with z along the axis of Vzz; Pt4's d orbitals hold 8.97 electrons, and dxy + dx²−y² − (dxz + dyz)/2 − dz² is −0.04, with z along the axis of Vzz. These counts move charge from anions to cations, so they compare only between sites with like neighbours, and to about 0.03 electron. A positive imbalance makes Vzz more positive, but uneven p orbitals, which aren't counted, often outweigh it.", "The gradient at Pt1, Pt2, Pt3 and Pt4 is what is left of large parts that cancel.", "At Nb, a coarser mesh of k-points may change the gradient by up to a quarter, or by 0.04 × 10²¹ V/m² where it is small.", "We haven't compared a gradient at Pt1, Pt2, Pt3 and Pt4 with measurement, so the known error doesn't cover it."]}, "run_times": {"this_property": ["r²SCAN single point with electric field gradients (8 atoms, 3,630 k-points): 2.3 min on 16 vCPUs (Intel Xeon).", "r²SCAN single point with electric field gradients on a coarser k-mesh as a check (8 atoms, 1,512 k-points): 2.9 min on 4 vCPUs (Intel Xeon).", "r²SCAN single point (8 atoms, 800 k-points): 19 s on 16 vCPUs (AMD EPYC).", "Together these used 53 vCPU-minutes."]}}